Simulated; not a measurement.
{"material": "amorphous SiO₂/largely crystalline HfO₂ with an oxide layer of 50% Al and 50% Ca", "family": "dipole layers between amorphous silica and largely crystalline hafnia", "design": {"dopant": "Ca", "codopant": "Al", "share": 50}, "added_cations_1e14_per_cm2": {"Al": 3.63, "Ca": 3.63}, "method": "Learned potentials made this structure. NEP89 quenched the two films, and PET-MAD relaxed them, and then, with every mass set to 25 u, melted the middle of the stack at 5000 K, held it at 3200 K for 4.5 ps, cooled it to 1400 K in 9 ps and then to 100 K, and relaxed it. r²SCAN at 500 eV (PAW, Γ point, dipole correction) then relaxed it for up to 12 steps, towards 0.12 eV/Å. Atoms tagged 0 stayed where the potentials put them, and those tagged 2 moved as one body. The undoped stacks' and crystalline oxides' values were calculated beforehand in the DFT code, with the same PAW files. A threshold shift is the vacuum step of a blank, which is the same stack with a layer of HfO₂, less this stack's.", "check_against_measurements": "This method missed its check: for six elements, differences between mean shifts were 0.32 V off, where 0.25 was allowed and predicting no change gives 0.44. That supports a large change's direction, and not its size. The other quantities are unchecked. Measured with Al alone, in other stacks: +40 mV for each 10¹⁴/cm² (Suarez-Segovia et al., IEEE Electron Device Letters), and +0.12 V for 0.56 nm of its oxide (Zheng et al., IEEE Transactions on Electron Devices, 2022). No measured shift was compared for Ca.", "limits": "There is no silicon channel, gate metal or fixed charge, and the layer was put at the interface by hand. The potentials have no explicit long-range electrostatics. PET-MAD's energies favour large dipoles more than r²SCAN's do, so it probably exaggerates differences between layers. The slab's free faces can set its gap. The melt's height is fixed by an assumed volume for each oxide, which the added thickness mostly repeats.", "note": "This is one small glass. Its step scatters from glass to glass by 0.6 to 1.2 V, depending on the layer, so only the mean of many is a prediction. A state's shares are as the DFT code divides it among the atoms, and another division would give other shares.", "zero_of_the_shifts": "The blank only adds HfO₂ to HfO₂, which should shift nothing, yet its vacuum step lies 0.26 ± 0.05 V from that of the stack with no layer, for an unknown cause. So the zero of these shifts is unsure by about that much, and those from the blank were mostly more negative than the measured ones.", "threshold_shift_of_all_cells_V": {"mean": -0.407, "standard_error": 0.08, "cells": 128, "mean_from_the_stack_with_no_layer": -0.143}, "r2SCAN": {"vacuum_step_hafnia_less_silica_eV": -2.079, "slab_gap_eV": 3.788, "highest_filled_state_shares": {"Si": 0.04, "O": 0.94, "Hf": 0.0, "Al": 0.0, "Ca": 0.01}, "lowest_empty_state_shares": {"Si": 0.0, "O": 0.39, "Hf": 0.61, "Al": 0.0, "Ca": 0.0}, "threshold_shift_V": -0.323, "largest_force_left_eV_per_angstrom": 0.109, "dopants": {"Al": {"effective_coordination_number": 3.67, "oxygen_bond_angstrom": 1.751, "share_of_its_oxygens_on_Si": 0.5, "share_of_its_oxygens_on_Hf": 0.5}, "Ca": {"effective_coordination_number": 4.57, "oxygen_bond_angstrom": 2.346, "share_of_its_oxygens_on_Si": 0.53, "share_of_its_oxygens_on_Hf": 0.53}}, "Si_O_Si_bridges": 42, "oxygens_on_one_Si": 12, "O_O_bonds": 0}, "structure_from_the_learned_potentials": {"cell_angstrom": [10.5, 10.5, 28.0], "elements": "Si O O O O O Si Si Si O O Si O O O O Si O Si O O Si Si O O O Si O O Si O O Si Si O Si O Si O O Si Si Si O O O O O Si O O O O O O O O O Si O O O Si O Si O Si O O O Si O Hf Hf Hf O O O O O O O O O O O O Hf Hf Hf O O Hf Hf Hf O Hf Hf O Hf Hf O O O O O Hf O O O Hf Hf O Hf O O O Hf O Hf O O O O O O O O Hf O O O O O O Hf Hf Hf O Hf O O O O O Al O O O O Ca Ca Al O Al Ca O O O Ca O Al", "tags": "111000101110100101011000000101000111100011001001010100101011011010010101222211222112211111121122212121211122111121112212211112222212212122211122111111111111111111", "positions_angstrom": [[9.852, 5.085, 11.104], [9.192, 5.374, 9.622], [4.504, 10.266, 9.407], [1.648, 9.165, 5.386], [3.771, 7.743, 5.008], [7.476, 1.032, 5.649], [3.054, 1.443, 11.47], [8.667, 5.42, 8.062], [0.24, 3.09, 15.799], [0.605, 0.451, 12.831], [6.143, 3.917, 10.62], [5.131, 8.196, 5.795], [1.349, 8.334, 13.571], [7.151, 5.95, 7.942], [3.136, 3.356, 6.951], [5.748, 6.594, 10.682], [9.757, 3.975, 6.04], [9.46, 3.536, 11.374], [4.71, 3.02, 6.923], [4.446, 1.972, 10.9], [2.046, 4.33, 9.08], [0.182, 9.459, 6.002], [2.316, 7.725, 5.704], [6.136, 0.165, 7.671], [9.752, 8.157, 5.664], [8.655, 4.036, 7.228], [6.038, 0.501, 6.111], [2.589, 10.424, 10.919], [9.465, 2.635, 5.234], [2.252, 4.237, 10.688], [4.958, 1.707, 5.985], [1.26, 6.576, 5.285], [10.224, 6.617, 5.849], [3.688, 9.316, 10.403], [3.194, 1.321, 13.05], [5.622, 2.526, 9.969], [9.636, 9.527, 14.505], [5.891, 5.716, 6.953], [1.317, 1.88, 8.253], [0.708, 3.971, 6.757], [6.098, 10.379, 9.243], [5.316, 5.16, 11.415], [0.189, 0.71, 8.411], [9.818, 6.382, 7.421], [7.008, 8.144, 12.552], [0.458, 9.828, 7.578], [9.933, 0.17, 5.286], [6.673, 1.264, 9.937], [9.016, 1.282, 6.002], [2.014, 2.661, 11.104], [6.062, 6.858, 5.779], [10.317, 0.577, 10.003], [9.345, 1.273, 7.623], [4.539, 5.926, 7.845], [3.37, 7.921, 9.594], [2.402, 7.455, 7.314], [9.431, 6.0, 12.346], [9.585, 5.311, 5.111], [9.915, 0.346, 11.539], [3.693, 4.839, 11.133], [4.741, 8.423, 7.366], [4.648, 8.845, 11.64], [0.171, 9.32, 13.264], [5.104, 2.772, 8.467], [6.105, 8.092, 11.248], [5.697, 9.625, 5.288], [1.774, 3.389, 7.822], [1.027, 5.138, 11.266], [5.662, 4.224, 6.353], [8.656, 1.131, 12.221], [3.788, 7.325, 8.121], [6.708, 9.059, 9.997], [4.305, 4.473, 22.552], [7.805, 9.726, 22.57], [6.054, 1.809, 21.456], [7.805, 0.694, 21.178], [2.552, 7.412, 19.107], [9.288, 6.871, 15.387], [6.056, 8.431, 22.94], [4.306, 3.22, 20.967], [7.808, 8.475, 20.985], [7.785, 6.766, 17.543], [3.925, 9.77, 17.052], [6.052, 5.62, 22.985], [6.051, 0.375, 22.992], [4.379, 1.78, 17.277], [5.999, 2.004, 19.431], [2.755, 6.209, 17.342], [4.314, 8.712, 18.782], [6.013, 5.811, 17.783], [6.051, 7.26, 19.367], [4.305, 0.693, 21.17], [9.75, 6.033, 17.341], [0.655, 3.474, 18.899], [4.304, 9.727, 22.567], [0.804, 0.694, 21.171], [0.804, 4.475, 22.558], [7.639, 3.177, 18.778], [4.307, 8.473, 20.984], [5.82, 0.293, 16.637], [7.803, 4.473, 22.556], [1.165, 5.256, 18.2], [2.555, 0.377, 22.988], [9.387, 2.199, 16.077], [5.685, 9.492, 15.187], [4.087, 4.703, 17.607], [2.556, 7.063, 21.465], [9.551, 3.181, 22.931], [9.588, 2.036, 19.242], [2.224, 0.377, 15.407], [4.431, 3.097, 18.832], [0.764, 8.854, 18.913], [9.558, 8.434, 22.941], [7.831, 8.424, 18.824], [9.31, 4.419, 18.571], [2.564, 9.954, 19.085], [7.805, 5.949, 21.172], [9.554, 1.812, 21.46], [4.571, 7.23, 17.334], [9.556, 7.064, 21.466], [2.556, 5.622, 22.985], [6.172, 9.642, 18.407], [8.453, 9.396, 16.916], [9.641, 7.248, 19.294], [2.519, 2.339, 19.234], [2.556, 3.182, 22.923], [0.8, 3.221, 20.974], [9.556, 0.376, 22.992], [2.555, 1.81, 21.454], [7.804, 3.221, 20.97], [6.731, 1.404, 15.161], [9.554, 5.622, 22.986], [0.806, 5.946, 21.171], [0.371, 7.847, 17.126], [0.805, 8.472, 20.984], [9.286, 0.627, 17.705], [0.805, 9.728, 22.566], [6.055, 7.064, 21.464], [6.054, 3.179, 22.925], [2.541, 0.744, 17.384], [6.098, 4.496, 19.225], [0.646, 10.428, 17.507], [4.306, 5.946, 21.167], [2.555, 8.434, 22.938], [9.389, 9.804, 19.252], [8.595, 2.836, 12.625], [1.172, 2.607, 17.09], [10.436, 4.664, 15.905], [2.46, 6.64, 15.518], [0.947, 2.784, 14.396], [7.642, 6.144, 13.641], [7.246, 10.093, 13.732], [7.664, 2.809, 15.626], [9.776, 9.255, 11.876], [9.629, 8.493, 15.915], [3.466, 8.777, 14.902], [7.491, 1.531, 17.566], [5.752, 5.25, 12.921], [7.107, 4.076, 16.849], [0.71, 6.113, 14.0], [8.111, 3.569, 14.071], [1.789, 1.306, 14.019]]}, "structure_after_r2SCAN": {"cell_angstrom": [10.5, 10.5, 28.0], "elements": "Si O O O O O Si Si Si O O Si O O O O Si O Si O O Si Si O O O Si O O Si O O Si Si O Si O Si O O Si Si Si O O O O O Si O O O O O O O O O Si O O O Si O Si O Si O O O Si O Hf Hf Hf O O O O O O O O O O O O Hf Hf Hf O O Hf Hf Hf O Hf Hf O Hf Hf O O O O O Hf O O O Hf Hf O Hf O O O Hf O Hf O O O O O O O O Hf O O O O O O Hf Hf Hf O Hf O O O O O Al O O O O Ca Ca Al O Al Ca O O O Ca O Al", "tags": "111000101110100101011000000101000111100011001001010100101011011010010101222211222112211111121122212121211122111121112212211112222212212122211122111111111111111111", "positions_angstrom": [[9.642, 4.824, 11.064], [9.134, 5.297, 9.604], [4.436, 10.256, 9.366], [1.648, 9.165, 5.386], [3.771, 7.743, 5.008], [7.476, 1.032, 5.649], [2.922, 1.401, 11.449], [8.667, 5.42, 8.062], [-0.389, 2.487, 15.518], [0.458, -0.083, 12.652], [5.982, 3.868, 10.698], [5.131, 8.196, 5.795], [1.112, 7.77, 13.299], [7.151, 5.95, 7.942], [3.136, 3.356, 6.951], [5.566, 6.492, 10.622], [9.757, 3.975, 6.04], [9.26, 3.257, 11.192], [4.71, 3.02, 6.923], [4.338, 1.92, 10.93], [1.914, 4.363, 9.071], [0.182, 9.459, 6.002], [2.316, 7.725, 5.704], [6.136, 0.165, 7.671], [9.752, 8.157, 5.664], [8.655, 4.036, 7.228], [6.038, 0.501, 6.111], [2.526, 10.373, 10.893], [9.465, 2.635, 5.234], [2.073, 4.158, 10.665], [4.958, 1.707, 5.985], [1.26, 6.576, 5.285], [10.224, 6.617, 5.849], [3.639, 9.3, 10.375], [2.901, 1.322, 13.034], [5.514, 2.484, 9.994], [9.417, 8.961, 14.257], [5.891, 5.716, 6.953], [1.317, 1.88, 8.253], [0.708, 3.971, 6.757], [6.034, 10.345, 9.228], [5.082, 5.105, 11.407], [0.189, 0.71, 8.411], [9.818, 6.382, 7.421], [6.928, 7.909, 12.432], [0.458, 9.828, 7.578], [9.933, 0.17, 5.286], [6.571, 1.221, 9.983], [9.016, 1.282, 6.002], [1.88, 2.57, 10.987], [6.062, 6.858, 5.779], [10.297, 0.436, 9.964], [9.345, 1.273, 7.623], [4.539, 5.926, 7.845], [3.337, 7.901, 9.586], [2.402, 7.455, 7.314], [9.113, 5.644, 12.314], [9.585, 5.311, 5.111], [9.783, -0.044, 11.398], [3.49, 4.785, 11.091], [4.741, 8.423, 7.366], [4.614, 8.82, 11.6], [-0.042, 8.79, 13.014], [5.104, 2.772, 8.467], [6.002, 7.978, 11.152], [5.697, 9.625, 5.288], [1.774, 3.389, 7.822], [0.803, 4.927, 11.335], [5.662, 4.224, 6.353], [8.539, 0.741, 12.085], [3.788, 7.325, 8.121], [6.613, 8.978, 9.933], [3.711, 3.838, 22.246], [7.212, 9.091, 22.264], [5.461, 1.174, 21.15], [7.211, 0.059, 20.872], [1.998, 6.791, 18.876], [8.896, 6.367, 15.203], [5.463, 7.796, 22.634], [3.712, 2.585, 20.661], [7.215, 7.84, 20.679], [7.2, 6.143, 17.231], [3.402, 9.19, 16.802], [5.459, 4.986, 22.679], [5.458, -0.26, 22.686], [3.762, 1.23, 16.98], [5.384, 1.386, 19.119], [2.155, 5.625, 17.088], [3.774, 8.098, 18.499], [5.42, 5.202, 17.487], [5.473, 6.636, 19.063], [3.711, 0.058, 20.864], [9.191, 5.436, 17.088], [0.062, 2.844, 18.611], [3.711, 9.092, 22.261], [0.211, 0.059, 20.865], [0.211, 3.84, 22.252], [7.056, 2.528, 18.464], [3.714, 7.838, 20.678], [5.258, -0.216, 16.407], [7.21, 3.838, 22.25], [0.601, 4.61, 17.945], [1.961, -0.258, 22.682], [8.731, 1.628, 15.753], [5.298, 8.949, 14.999], [3.487, 4.133, 17.37], [1.963, 6.428, 21.159], [8.958, 2.546, 22.625], [9.015, 1.405, 18.955], [1.818, -0.176, 15.132], [3.83, 2.508, 18.542], [0.234, 8.236, 18.639], [8.964, 7.798, 22.635], [7.27, 7.823, 18.496], [8.721, 3.778, 18.262], [1.987, 9.345, 18.803], [7.212, 5.314, 20.866], [8.96, 1.177, 21.154], [3.985, 6.648, 17.04], [8.963, 6.429, 21.16], [1.963, 4.987, 22.679], [5.626, 9.025, 18.136], [8.026, 8.758, 16.607], [9.064, 6.625, 18.973], [1.921, 1.706, 18.931], [1.962, 2.547, 22.617], [0.207, 2.586, 20.668], [8.962, -0.258, 22.686], [1.961, 1.175, 21.148], [7.211, 2.586, 20.664], [6.102, 0.963, 14.936], [8.961, 4.987, 22.68], [0.213, 5.311, 20.865], [0.028, 7.147, 16.896], [0.212, 7.837, 20.678], [8.78, 0.022, 17.403], [0.211, 9.093, 22.26], [5.462, 6.429, 21.158], [5.46, 2.544, 22.619], [1.977, 0.132, 17.107], [5.53, 3.87, 18.914], [0.099, 9.701, 17.099], [3.713, 5.311, 20.861], [1.961, 7.799, 22.632], [8.85, 9.192, 18.955], [8.375, 2.45, 12.369], [0.501, 1.92, 16.809], [9.863, 4.063, 15.651], [2.025, 6.0, 15.242], [0.345, 2.195, 14.13], [7.33, 5.9, 13.548], [6.958, 9.722, 13.691], [7.082, 2.356, 15.23], [9.62, 8.842, 11.582], [9.358, 7.969, 15.698], [3.141, 8.079, 14.704], [6.944, 0.8, 17.363], [5.344, 5.238, 12.946], [6.524, 3.458, 16.56], [0.371, 5.573, 13.805], [7.611, 3.103, 13.725], [1.458, 0.878, 13.832]]}, "run_times": ["melt and quench of 2 cells with the learned potential PET-MAD, 64 runs (162 atoms): 1,917 to 4,628 s each on 4 vCPUs (AMD EPYC, Intel Xeon).", "r²SCAN relaxation, 128 runs (162 atoms): 103 to 1,247 s each on 16 vCPUs (AMD EPYC, Intel Xeon).", "HSE06 single point, 4 runs (162 atoms): 404 to 486 s each on 16 vCPUs (AMD EPYC)."]}